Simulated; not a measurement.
{"formula": "Sr2V2O7", "space_group": "C2/m", "property": "surface energy and band edges", "of": {"face": "(1 1 -1)", "termination": "half a plane of O, with half a plane of O at 1.17 Å and V at 1.43 Å beneath it as cut"}, "method": {"name": "r²SCAN on a slab", "program": "dft"}, "notes": ["The cut isn't flat, but goes round some atoms.", "The cut breaks 13.6 Sr–O (2.50 to 2.54 Å) bonds per nm², for the two new faces together.", "The slab is bare and stoichiometric. A learned potential (PET-OMat) chose its cut and starting positions, from which r²SCAN relaxed it.", "The remaining notes are on the crystal's structure and ground state.", "In our tests on thirteen oxides of pentavalent V, the gap in r²SCAN was from 13% narrower than the measured one to 30% wider, and more often wider."], "caution": "Some of these results are doubtful; see the notes after them.", "values": {"surface_energy_J_per_m2": null, "ionisation_energy_eV": null, "electron_affinity_eV": null}, "structure": {"cell": {"a": 7.604, "b": 9.711, "c": 4.994, "beta": 101.29}, "sites": [["Sr", "4g", 0, 0.3012, 0], ["V", "4i", 0.2186, 0, 0.4168], ["O", "2c", 0, 0, 0.5], ["O", "4i", 0.3717, 0, 0.7096], ["O", "8j", 0.2408, 0.143, 0.2331]], "relaxed_in": "r²SCAN", "starting_structure": "a calculated one from the Alexandria database", "slab": {"atoms": 33, "thickness_A": 12.3, "surface_cell": {"a": 6.17, "b": 7.45, "gamma": 106.2}}}, "ground_state": {"method": "r²SCAN", "program": "dft", "energy_above_hull_meV_per_atom": 26, "magnetic_order": "none"}, "notes_on_the_results": {"notes": ["More than 3.5 Å below the face, neighbouring atoms move 0.5 Å against each other as the slab relaxes, so it may no longer be a piece of this crystal. So its figures are unreliable, and none is given as a value.", "The remaining notes are on the crystal's structure and ground state.", "The crystal lies 26 meV per atom above another structure of this formula, in space group P4_1."], "on_the_method": {"known_error": "None applies, since it gives no value."}}, "run_times": {"this_property": ["The learned potential PET-OMat, first guess at the structure, which DFT may not use (11 atoms): 9 s on 4 vCPUs (Intel Xeon).", "The learned potential PET-OMat, screening and relaxations of candidate slabs, 3 runs (at most 128 atoms): from 68 s (1 face) to 9.2 min (13 faces) on 16 vCPUs, summing to 12 min.", "r²SCAN relaxation in a fixed cell, 6 runs (cell with vacuum): from 13 s (22 atoms, 12 k-points, 8 steps) to 40 s (55 atoms, 9 k-points, 10 steps) on 16 vCPUs (AMD EPYC), summing to 2.5 min.", "r²SCAN single point, 6 runs (cell with vacuum): from 7 s (22 atoms, 20 k-points) to 31 s (55 atoms, 12 k-points) on 16 vCPUs, summing to 1.7 min.", "r²SCAN single point, 5 runs: from 8 s (11 atoms, 75 k-points) to 21 s (33 atoms, 4 k-points, cell with vacuum) on 4 vCPUs (AMD EPYC), summing to 64 s.", "r²SCAN single point with band energies, 2 runs (55 atoms, cell with vacuum): 28 s (12 k-points, bands at 20 k-points) and 47 s (15 k-points, bands at 29 k-points) on 16 vCPUs (AMD EPYC).", "r²SCAN single point with band energies, 2 runs (11 atoms, bands at 1 k-point): 6 s (36 k-points) and 7 s (54 k-points) on 4 vCPUs (AMD EPYC).", "HSE06 single point with band energies (11 atoms, 36 k-points, bands at 4 k-points): 12 s on 16 vCPUs (AMD EPYC).", "HSE06 single point, 2 runs (33 atoms, cell with vacuum): 22 s (6 k-points) and 28 s (4 k-points) on 16 vCPUs.", "Together these used 5.0 vCPU-hours.", "These runs were for 4 cuts of its faces together."]}}